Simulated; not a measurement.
{"formula": "BeSiN2", "space_group": "Pna2_1", "property": "the elastic constants, and the bulk, shear and Young's moduli", "method": {"name": "small strains, starting from the crystal as relaxed in PBE+D3", "program": "our DFT code", "run_in": "PBE+D3", "as_run": ["Our DFT code strained the relaxed crystal, in PBE+D3."], "in_general": "The cell is strained slightly along each independent direction, its atoms are relaxed, and the elastic constants are read from the stresses, in the ground state's own method and magnetic order. The moduli are Hill's means for a dense polycrystal at 0 K. They say how a perfect crystal gives at first, and nothing of when it yields or breaks. Our DFT code, VASP or ABINIT gives the forces and stresses, and our own scripts fit the constants to them. Outside our DFT code they also relax the atoms, and they correct VASP's stress for its cutoff."}, "notes": ["Our DFT code strained the relaxed crystal, in PBE+D3."], "structure": {"cell": {"a": 4.962, "b": 5.726, "c": 4.663}, "sites": [["Be", "4a", 0.0829, 0.1252, 0], ["Si", "4a", 0.0858, 0.625, -0.0007], ["N", "4a", 0.0832, 0.1265, 0.3776], ["N", "4a", 0.0804, 0.6236, 0.3754]], "relaxed_in": "PBE+D3", "starting_structure": "a measured one from the Crystallography Open Database"}, "values": {"bulk_modulus_in_GPa": 231, "shear_modulus_in_GPa": 178, "Young's_modulus_in_GPa": 425}, "notes_on_the_results": {"notes": ["Elastic constants in GPa (atoms relaxed under strains of about 1%, x along a and y in the plane of a and b): C₁₁ = 507, C₁₂ = 126, C₁₃ = 80.5, C₂₂ = 474, C₂₃ = 78.9, C₃₃ = 524, C₄₄ = 158, C₅₅ = 150, C₆₆ = 185.", "A polycrystal, by Hill's mean: bulk modulus 231 GPa, shear modulus 178 GPa, Young's modulus 425 GPa, Poisson's ratio 0.19."]}, "run_times": {"this_calculation": ["Our DFT code, PBE+D3 relaxation in a fixed cell for the elastic constants, 6 runs (16 atoms, 150 k-points): from 7 s (4 steps) to 23 s (5 steps) on 16 vCPUs, summing to 68 s."]}}